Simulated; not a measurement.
{"formula": "BaZn2F7", "space_group": "Cmmm", "property": "relaxed structure and formation energy", "method": {"name": "r²SCAN", "program": "dft", "known_error": "On oxides and halides in our tests, it missed measured formation enthalpies by 0.07 eV per atom and volumes by 1% on average. Its competing phases and elements may have used any of our builds. Put on one zero, their energies agreed within 0.13 meV per atom in nine of ten, but about one magnetic run in fifty ended in another state."}, "notes": ["A learned potential took the relaxation's first steps, and DFT finished it. No distortion of lower symmetry was looked for, except any that an order of spins or orbitals brings, so the crystal may be unstable against one.", "The hull is built from a list of measured and predicted phases of these elements, in the same method. Most of those were relaxed by a learned potential and then loosely by DFT, which in a few left the potential's cell as it was.", "The states at the Fermi level are averaged over about 0.1 eV.", "A label such as F1 counts that element's sites, in the structure's order.", "The formation energy is relative to bcc Ba, hcp Zn and F₂ molecules.", "r²SCAN can give a metal moments that are too large, or that the real one lacks, and can choose the wrong order."], "caution": "Some of these results are doubtful; see the notes after them.", "structure": {"cell": {"a": 6.426, "b": 10.471, "c": 3.901}, "sites": [["Ba", "2a", 0, 0, 0], ["Zn", "4j", 0, 0.3107, 0.5], ["F", "2c", 0.5, 0, 0.5], ["F", "4i", 0, 0.2959, 0], ["F", "8q", 0.1875, 0.1403, 0.5]], "relaxed_in": "r²SCAN", "before_relaxation": {"source": "a calculated one from the Alexandria database", "space_group": "Cmmm", "cell": {"a": 6.569, "b": 10.652, "c": 3.98}, "sites": [["Ba", "2a", 0, 0, 0], ["Zn", "4j", 0, 0.3054, 0.5], ["F", "2c", 0.5, 0, 0.5], ["F", "4i", 0, 0.2883, 0], ["F", "8q", 0.1895, 0.1373, 0.5]]}}, "values": {"formation_energy_eV_per_atom": -2.766, "energy_above_hull_meV_per_atom": 80, "cohesive_energy_eV_per_atom": 3.88, "band_gap_eV": 0.0, "states_at_fermi_level_per_eV_per_atom": 0.38, "unenhanced_sommerfeld_coefficient_mJ_per_K2_per_mol_of_atoms": 0.9, "density_g_per_cm3": 5.07, "volume_Å3_per_atom": 13.12, "magnetic_order": "ferromagnetic", "kind_of_order_is_decided_in_this_method": true, "net_moment_μB_per_formula_unit": 1.0, "dimensions_of_bonding": 3, "is_polar": false, "nearest_neighbours_Å": {"Zn–F": 1.96, "Ba–F": 2.72}, "neighbours": {"Ba": "10 F (8 at 2.72 and 2 at 3.10 Å)", "Zn": "7 F at 1.96 to 2.15 Å [ZnF₇ pentagonal bipyramid]", "F1": "2 Zn at 1.98 Å (180° apart)", "F2": "2 Zn at 1.96 Å (171° apart) and 1 Ba at 3.10 Å", "F3": "2 Zn at 2.07 and 2.15 Å (110° apart) and 2 Ba at 2.72 Å"}, "shortest_distances_of_other_pairs_Å": {"Zn–Zn": 3.46, "Ba–Zn": 3.79, "Ba–Ba": 3.9}, "lowest_mixture_of_other_formulas": [{"formula": "Ba2Zn7F18", "space_group": "P-1", "share_of_atoms": 0.54, "formation_energy_eV_per_atom": -2.968, "structure_is_from": "the Materials Project"}, {"formula": "Ba2Zn2F9", "space_group": "Pnma", "share_of_atoms": 0.39, "formation_energy_eV_per_atom": -3.174, "structure_is_by_analogy": true}, {"formula": "F2", "space_group": "C2/c", "share_of_atoms": 0.07, "formation_energy_eV_per_atom": -0.048, "structure_is_from": "the Materials Project"}], "energy_above_that_mixture_meV_per_atom": 78}, "notes_on_the_results": {"notes": ["Through its 10 F, Ba shares faces with 2 Ba and 4 Zn, and corners with 8 Zn. Through its 7 F, Zn shares faces with 2 Ba, edges with 2 Zn, and corners with 4 Ba and 3 Zn.", "The crystal lies 80 meV per atom above another structure of this formula, one built by analogy with a form of BaZnGaF₇, in space group P2_1/c. That structure has a formation energy of −2.846 eV per atom and 13.1 Å³ per atom, and is listed with 40 atoms in its primitive cell. On its own mesh of k-points, that structure's gap is zero in r²SCAN (a full calculation may find another magnetic order, and a gap that differs by about 1 eV).", "The crystal's carriers and moments are those of holes in its anions' p bands. A functional without exact exchange spreads such holes too far, and so can a hybrid on the same symmetric structure. A real crystal would probably trap them, on single anions or in bonds between two, and not be a magnetic metal."]}, "run_times": {"relaxation_and_ground_state": ["The learned potential PET-MAD, first guess at the structure, which DFT may not use (10 atoms): 13 s on 4 vCPUs (AMD EPYC).", "r²SCAN single point, 7 runs (10 atoms): from 8 s (72 k-points, spin-polarised) to 14 s (252 k-points, spin-polarised, light settings) on 4 vCPUs (AMD EPYC), summing to 86 s.", "r²SCAN single point, 9 runs (spin-polarised): from 10 s (20 atoms, 5×5×5 k-mesh, light settings) to 46 s (40 atoms, 176 k-points) on 16 vCPUs (AMD EPYC), summing to 2.6 min.", "r²SCAN relaxation (10 atoms, 288 k-points, spin-polarised, 7 steps): 13 s on 16 vCPUs (AMD EPYC).", "r²SCAN single point with band energies, 2 runs (10 atoms, 704 k-points, spin-polarised): 10 s (bands at 19 k-points) and 19 s (bands at 289 k-points) on 16 vCPUs (AMD EPYC).", "Together these used 59 vCPU-minutes."]}}